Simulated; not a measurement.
{"formula": "Mg3NiRh2Sn3", "space_group": "P-62m", "property": "electric field gradients and quadrupole couplings", "method": {"name": "r²SCAN", "program": "our DFT code", "known_error": "In our tests on 74 crystals, 83 quadrupole couplings of various elements lay typically 10% from the measured ones, and within 25% four times in five, though small ones can be far off."}, "notes": ["The gradients are for atoms at rest. Vzz is the tensor's principal value of largest size. A coupling is the size of eQVzz/h, for the isotope's tabulated quadrupole moment Q (Stone, IAEA, INDC(NDS)-0833, 2021).", "Spin–orbit coupling is left out, which can move the gradients at and beside Sn. In our tests it moved some heavy elements' by next to nothing, and Bi's in Bi₂Se₃ by over half.", "The gradient at Ni is less sure than the known error says. In our repeats of gradients over 0.3 × 10²¹ V/m² that passed our other checks, our DFT code's and VASP's sizes differed by over a quarter at 17 of 48 sites of Ni and 12 of 44 of Ir, against 4% of all others."], "caution": "Some of these results are doubtful; see the notes after them.", "values": {"sites": {"Mg": {"Vzz_1e21_V_per_m2": -1.05, "asymmetry": 0.6, "Vzz_axis": "at right angles to c", "isotope": "25Mg", "quadrupole_coupling_size_MHz": 5.05, "highest_NQR_line_MHz": 1.43}, "Ni": {"Vzz_1e21_V_per_m2": 4.74, "asymmetry": 0.0, "isotope": "61Ni", "quadrupole_coupling_size_MHz": 18.6, "highest_NQR_line_MHz": 9.28}, "Rh": {"Vzz_1e21_V_per_m2": 1.4, "asymmetry": 0.0}, "Sn": {"Vzz_1e21_V_per_m2": 12.9, "asymmetry": 0.23}}}, "structure": {"cell": {"a": 7.422, "c": 3.311}, "sites": [["Mg", "3f", 0.3895, 0, 0], ["Ni", "1a", 0, 0, 0], ["Rh", "2d", "1/3", "2/3", 0.5], ["Sn", "3g", 0.7249, 0, 0.5]], "relaxed_in": "r²SCAN", "starting_structure": "a calculated one from the Alexandria database"}, "ground_state": {"method": "r²SCAN", "program": "our DFT code", "energy_above_hull_meV_per_atom": 46, "magnetic_order": "none"}, "notes_on_the_results": {"notes": ["At Ni, Rh and Sn, a coarser mesh of k-points may change the gradient by up to a quarter, or by 0.04 × 10²¹ V/m² where it is small."]}, "run_times": {"this_property": ["Our DFT code, r²SCAN single point with electric field gradients (9 atoms, 3,025 k-points): 23 s on 16 vCPUs (AMD EPYC).", "Our DFT code, r²SCAN single point with electric field gradients (9 atoms, 1,539 k-points): 48 s on 4 vCPUs (AMD EPYC).", "Together these used 9.3 vCPU-minutes."]}}